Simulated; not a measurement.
{"what": "Modifying a surface, as before an etch: added F, on bare Si(100), with buckled dimers (p(2×2))", "coverage": "12 F atoms in the cell, which is 10.2 per nm², or 3/2 for each (1×1) cell of the unreconstructed face", "series": "The coverage changes, through 2, 4, 6, 8, 10, 12, 16 and 20 in the cell.", "method": "Plane-wave PAW DFT in our DFT code, with a smooth cutoff centred on 570 eV, a Γ-centred 3×3 mesh, a dipole correction, and Gaussian smearing of 0.02 eV, extrapolated to zero. Slabs and gases were relaxed in r²SCAN+rVV10. RPBE, rev-vdW-DF2 and HSE06 are single points on the r²SCAN+rVV10 structures and lattice, and of those only rev-vdW-DF2 has dispersion. The cell keeps the untreated lattice, so a modified layer can be strained. Energies have no zero-point, thermal or spin–orbit terms, and none is a barrier. Each slab's energy had a search for lower electronic states, spin-polarised ones included (a lighter one in HSE06). Each gas is the lowest of a few shapes, in each functional's own lowest spin, which needn't be the measured ground state.", "starting_surface": "H₁₆Si₅₆, over 118.2 Å². The slab was cut from the bulk crystal, with 7 atomic layers and an H-capped back. The lowest 2 layers and their H are held. The p(2×2) buckling stands in for the real face's closely related c(4×2).", "search": "Basin hopping with short anneals, on the learned potentials PET-MAD-XS and PET-MAD-S (1.6), which have no spin, tried 10,404 structures, with the added atoms on the surface, in its bonds and beneath it. From the lowest, 200 more were tried on another learned potential. The lowest structures on like materials, at a neighbouring coverage (after a further search) and with other added elements were also tried here, first on a learned potential. The surface's own atoms could move, but none was added or lost. A structure didn't count if a molecule had come off, if two like added atoms had bonded, if one lay among the held atoms, or if it stood over 6 Å above the starting top. DFT calculated 18 of them and relaxed 3, with PET-MAD-S choosing the optimiser's steps. The lowest in this cell needn't be the real surface's form, nor one that it can reach.", "known_errors": "This kind's check against measurements passed for structures, and missed for energies and levels. In r²SCAN+rVV10, 25 bond lengths of adatoms on metals, Si and Ge were off by a mean 1.3% (0.03 Å), and the commonest site was right in all 30 layers, though for I on Ni(100) the lowest structure was a rebuilt one, and not the measured overlayer. It overbound H, O, Cl and I on metals by a mean 12% of the bond to the free atom (0.41 eV in 14 cases, against a mark of 8%), and by 28% in the four with a halogen. On those 14, rev-vdW-DF2 erred by 12% and RPBE by 5%. They take the lowest calculated coverage, which can be below the measured one. In r²SCAN+rVV10, eight changes of a work function, ionisation energy or electron affinity were off by a mean 38% (0.51 eV, against a mark of 25%), and 11 of 12 measured signs were right. The largest error was 87% (2.6 eV), for O on diamond, where the search found a rebuilt layer that the real surface needn't have. No binding energy was checked on a semiconductor. Against nine measured enthalpies of reactions among main-group gases, the bare electronic energies were off by a mean 2% (0.16 eV) in r²SCAN+rVV10, 8% in RPBE, 5% in rev-vdW-DF2 and 2% in HSE06. Against four of tungsten's fluorides, which also lack spin–orbit coupling, r²SCAN+rVV10 overbound by a mean 7% (0.9 eV). Removal energies haven't been checked against measurements, and aren't etch rates. They can jump by several eV between coverages, with how well the hole heals. Of about 1,600 whose remaining atoms another calculation also reached, a fifth were over 10% lower with the rest in its lowest known form. RPBE's removal energies can be far below the others'. In one test each on Si, TiN and HfO₂, relaxing the slabs in RPBE at its own volume raised them by 1, 5 and 19% (up to 0.65 eV), which closed under a fifth of that difference. A second search, twice as hard and from another seed, ended over 0.05 eV a cell above or below the first in 3 of 78 plain overlayers, and in 33 of 76 rebuilt layers. Those 33 differed by a median 3% of the mean reaction energy (0.04 eV), and four by over 10%. On the same structures and one k-point, VASP differed from our DFT code by a mean 0.7% in both 173 reaction energies (0.01 eV) and 100 removal energies (0.03 eV). Lower structures can still have been missed. A rebuilt layer's shift of levels depends on the structure that its search ended in, which all the methods share. In 76 such layers a second search moved it by a mean 22% (0.24 eV) in r²SCAN+rVV10, and by up to 2 eV, with a change of sign. It moved 78 plain overlayers' shifts by a mean 4%, and seven of those by 0.05 to 0.5 eV.", "lowest_structure_in_r²SCAN+rVV10": "Back bonds broken in the cell: 2. Added atoms that lie beneath a neighbour: 0. Atoms other than H, N, O, S and halogens that lie over 1.2 Å from the starting places that they best match: 2 Si (up to 1.3 Å).", "reaction_energies_eV (negative is downhill)": [{"reaction": "1/2 F₂(g) → F(surface)", "mean_from_the_starting_surface": {"r²SCAN+rVV10": -4.68, "RPBE": -4.13, "rev-vdW-DF2": -4.4, "HSE06": -4.54}, "methods_on_its_sign": "they agree", "mean_from_10_to_12_in_the_cell": {"r²SCAN+rVV10": -4.3, "RPBE": -3.64, "rev-vdW-DF2": -4.03, "HSE06": -4.06}}, {"reaction": "F(g) → F(surface)", "mean_from_the_starting_surface": {"r²SCAN+rVV10": -5.54, "RPBE": -5.11, "rev-vdW-DF2": -5.58, "HSE06": -5.31}, "methods_on_its_sign": "they agree"}, {"reaction": "HF(g) → F(surface) + 1/2 H₂(g)", "mean_from_the_starting_surface": {"r²SCAN+rVV10": -1.86, "RPBE": -1.43, "rev-vdW-DF2": -1.69, "HSE06": -1.63}, "methods_on_its_sign": "they agree"}], "taking_off_an_atom": {"about": "The energy to take one atom of the surface into the gas, alone or with ligands from within 5 Å. PET-MAD-S ranked up to 12 unlike atoms that have enough within that reach, mostly with only their own and the nearest others, and DFT relaxed what the easiest of those left behind. That had no further search, so each value is an upper bound on its reaction's energy in this cell. A lone atom was taken from a modified site. Bonds and moves are net changes, since a like atom can drop into the hole. Only these products were tried.", "from_this_surface": [{"leaves_as": "SiF₂(g)", "its_unpaired_electrons_in_r²SCAN+rVV10": 0, "energy_eV": {"r²SCAN+rVV10": 3.21, "RPBE": 1.79, "rev-vdW-DF2": 2.52, "HSE06": 2.77}, "methods_on_the_sign": "they agree", "bonds_cut": {"Si–Si": 2}, "its_ligands": "It had 2 of its 2 ligands already.", "atoms_tried": 9, "largest_move_of_the_rest_Å": 0.75}, {"leaves_as": "SiF₄(g)", "its_unpaired_electrons_in_r²SCAN+rVV10": 0, "energy_eV": {"r²SCAN+rVV10": 3.2, "RPBE": 1.65, "rev-vdW-DF2": 2.65, "HSE06": 2.75}, "methods_on_the_sign": "they agree", "bonds_cut": {"Si–Si": 2, "Si–F": 2}, "net_bonds_gained_by_the_rest": {"Si–Si": 3}, "its_ligands": "It had 2 of its 4 ligands, and took 2 from other atoms.", "atoms_tried": 6, "largest_move_of_the_rest_Å": 1.38, "doubts": ["Some of these results are doubtful; see the notes after them."], "with_the_rest_in_its_lowest_known_form": {"about": "Another calculation reached a lower structure of the remaining atoms, by taking SiF₂ off the surface with added F (10 in the cell). Getting there from this one may take several hops, which weren't calculated.", "energy_eV": {"r²SCAN+rVV10": 1.61, "RPBE": 0.09, "rev-vdW-DF2": 1.21, "HSE06": 1.0}}, "notes_on_the_results": {"doubts": ["It has little or no gap in r²SCAN+rVV10, and the mesh was chosen for a slab with one."]}}], "from_the_starting_surface": [{"leaves_as": "Si(g)", "its_unpaired_electrons_in_r²SCAN+rVV10": 2, "energy_eV": {"r²SCAN+rVV10": 6.2, "RPBE": 5.56, "rev-vdW-DF2": 5.83, "HSE06": 6.2}, "methods_on_the_sign": "they agree", "bonds_cut": {"Si–Si": 3}, "atoms_tried": 4, "largest_move_of_the_rest_Å": 0.83}]}, "the_modified_layer": {"about": "All in r²SCAN+rVV10, as means over each group. For the surface's own atoms, two numbers are the values before and after the modification. Bonds are judged by distance. A back bond joins two of the starting surface's atoms, other than H and terminal groups, and counts as broken once it's 25% longer or another atom has gone into it. ICOHP (more negative for a stronger covalent bond, and not a bond energy) and the bond order ICOBI come from our DFT code's own, still provisional projection, and compare only between bonds of the same elements. Bader's charges are left out where their basins are in doubt. Löwdin's depend on the projection, and show only trends.", "added_atoms": [{"atoms": "12 F, bonded to 1 Si", "height_over_those_Å": 1.12, "Bader_charge_e": -0.87, "Löwdin_charge_e": -0.45, "F–Si": {"length_Å": 1.592, "ICOHP_eV": -8.37, "ICOBI": 0.68}}], "lowest_and_highest_added_atom_over_the_starting_top_Å": [0.26, 1.27], "mean_distance_to_the_nearest_like_added_atom_Å": {"F": 2.55}, "the_surface's_atoms": [{"atoms": "4 Si, bonded to 1 F of the added atoms", "rise_Å": 0.09, "Bader_charge_e": [-0.01, 0.96], "change_of_Löwdin_charge_e": 0.65, "back_bonds_an_atom": {"before": 3.0, "kept": 3.0}, "kept_back_bonds": {"to": "Si", "length_Å": [2.352, 2.367], "ICOHP_eV": [-5.59, -5.57], "ICOBI": [1.001, 0.872]}}, {"atoms": "4 Si, bonded to 2 F of the added atoms", "rise_Å": 0.15, "Bader_charge_e": [-0.01, 1.57], "change_of_Löwdin_charge_e": 1.2, "back_bonds_an_atom": {"before": 3.0, "kept": 2.0, "broken": 1.0}, "kept_back_bonds": {"to": "Si", "length_Å": [2.358, 2.342], "ICOHP_eV": [-5.46, -5.87], "ICOBI": [0.93, 0.873]}}], "broken_back_bonds_in_the_cell": 2}, "levels_eV": {"about": "The edges are the highest filled and lowest empty levels on the mesh, from the vacuum over the top face. The whole slab's are often states of its untreated back. They are a thin slab's, which may be surface states, and aren't the bulk's ionisation energy or electron affinity.", "edges": {"r²SCAN+rVV10": {"before": {"whole_slab": [-5.34, -4.99]}, "after": {"whole_slab": [-6.71, -5.45]}}, "HSE06": {"before": {"whole_slab": [-5.5, -4.79]}, "after": {"whole_slab": [-7.1, -5.39]}}}, "rise_of_the_vacuum_level_over_the_held_atoms'_potential": {"r²SCAN+rVV10": 1.25, "RPBE": 1.23, "rev-vdW-DF2": 1.29, "HSE06": 1.41}}, "other_structures": {"others_that_r²SCAN+rVV10_relaxed_to_within_0.01_to_0.2_eV_a_cell": 1}, "structure": {"about": "Relaxed in r²SCAN+rVV10, in Cartesian Å, and without its 48 deepest atoms.", "cell": [[10.872, 0.0, 0.0], [0.0, 10.872, 0.0], [0.0, 0.0, 29.0]], "added": ["F 5.67 7.93 12.49", "F 8.38 10.64 12.49", "F 7.93 5.67 12.49", "F 10.64 8.37 12.49", "F 5.01 3.16 12.35", "F 2.27 0.43 12.34", "F 0.45 2.26 12.33", "F 3.18 4.98 12.33", "F 1.53 6.70 11.50", "F 9.60 3.90 11.50", "F 3.91 9.60 11.49", "F 6.71 1.52 11.48"], "others": ["Si 2.85 10.69 11.01", "Si 5.61 2.59 11.01", "Si 2.59 5.61 11.00", "Si 10.70 2.84 11.00", "Si 5.96 7.65 10.94", "Si 8.65 10.35 10.94", "Si 7.66 5.96 10.94", "Si 10.35 8.65 10.94", "Si 6.85 9.46 9.73", "Si 9.46 6.85 9.73", "Si 4.07 1.36 9.73", "Si 1.36 4.08 9.73", "Si 1.29 9.52 9.72", "Si 6.79 4.14 9.72", "Si 4.14 6.79 9.72", "Si 9.52 1.29 9.72", "Si 5.46 10.85 8.41", "Si 2.72 8.15 8.41", "Si 8.15 2.72 8.41", "Si 10.85 5.46 8.40", "Si 2.72 2.72 8.37", "Si 5.40 5.40 8.30", "Si 0.04 0.04 8.30", "Si 8.15 8.15 8.27"]}, "second_search": {"method": "A random sample of series was searched again, twice as hard and from another seed, with the same DFT. The rest of this record is the first search's.", "lowest_structure_in_r²SCAN+rVV10": "Back bonds broken in the cell: 2. Added atoms that lie beneath a neighbour: 0. Atoms other than H, N, O, S and halogens that lie over 1.2 Å from the starting places that they best match: 2 Si (up to 1.3 Å).", "mean_energy_of 1/2 F₂(g) → F(surface), eV": {"r²SCAN+rVV10": -4.68, "RPBE": -4.13, "rev-vdW-DF2": -4.4}, "rise_of_the_vacuum_level_eV": {"r²SCAN+rVV10": 1.25, "RPBE": 1.23, "rev-vdW-DF2": 1.29}}, "run_times": ["r²SCAN+rVV10 relaxation of the starting surface in our DFT code, with other functionals' single points (72 atoms): 426 s on 16 vCPUs (AMD EPYC).", "r²SCAN+rVV10 relaxations of a gas in our DFT code, with other functionals' single points, 7 runs (1 to 5 atoms): 29 to 1,851 s each on 8 vCPUs (AMD EPYC).", "r²SCAN+rVV10 relaxations with the treatment undone, in our DFT code (72 atoms): 396 s on 16 vCPUs (AMD EPYC).", "r²SCAN+rVV10 relaxations of the surfaces that products leave behind, in our DFT code, with other functionals' single points, 2 runs (71 to 79 atoms): 1,084 to 2,156 s each on 16 vCPUs (AMD EPYC).", "HSE06 single points in our DFT code, from r²SCAN+rVV10's states, 2 runs (71 to 79 atoms): 52 to 65 s each on one H200.", "basin hopping on the learned potentials PET-MAD-XS and PET-MAD-S (1.6), 5 runs (84 atoms): 1,369 to 3,621 s each on 16 vCPUs (AMD EPYC, Intel Xeon).", "random changes to structures, with no calculation, 2 runs: 6 s each on 4 vCPUs (AMD EPYC).", "relaxations with a learned potential, and not DFT, 5 runs (84 atoms): 1 to 23 s each on one shared H100.", "r²SCAN+rVV10 relaxations of a coverage's candidates in our DFT code, with other functionals' single points, 2 runs (84 atoms): 737 to 1,128 s each on 16 vCPUs (AMD EPYC)."]}